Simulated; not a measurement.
{"material": "amorphous SiO₂/largely crystalline HfO₂ with an oxide layer of 50% Ac and 50% Sn", "family": "dipole layers between amorphous silica and largely crystalline hafnia", "design": {"dopant": "Ac", "codopant": "Sn", "share": 50}, "added_cations_1e14_per_cm2": {"Ac": 3.63, "Sn": 3.63}, "method": "Learned potentials made this structure. NEP89 quenched the two films, and PET-MAD relaxed them, and then, with every mass set to 25 u, melted the middle of the stack at 5000 K, held it at 3200 K for 4.5 ps, cooled it to 1400 K in 9 ps and then to 100 K, and relaxed it. r²SCAN at 500 eV (PAW, Γ point, dipole correction) then relaxed it for up to 12 steps, towards 0.12 eV/Å. Atoms tagged 0 stayed where the potentials put them, and those tagged 2 moved as one body. The undoped stacks' and crystalline oxides' values were calculated beforehand in the DFT code, with the same PAW files. A threshold shift is the vacuum step of a blank, which is the same stack with a layer of HfO₂, less this stack's.", "check_against_measurements": "This method missed its check: for six elements, differences between mean shifts were 0.32 V off, where 0.25 was allowed and predicting no change gives 0.44. That supports a large change's direction, and not its size. The other quantities are unchecked. No measured shift was compared for Ac. No measured shift was compared for Sn.", "limits": "There is no silicon channel, gate metal or fixed charge, and the layer was put at the interface by hand. The potentials have no explicit long-range electrostatics. PET-MAD's energies favour large dipoles more than r²SCAN's do, so it probably exaggerates differences between layers. The slab's free faces can set its gap. The melt's height is fixed by an assumed volume for each oxide, which the added thickness mostly repeats.", "note": "This is one small glass. Its step scatters from glass to glass by 0.6 to 1.2 V, depending on the layer, so only the mean of many is a prediction. A state's shares are as the DFT code divides it among the atoms, and another division would give other shares.", "zero_of_the_shifts": "The blank only adds HfO₂ to HfO₂, which should shift nothing, yet its vacuum step lies 0.26 ± 0.05 V from that of the stack with no layer, for an unknown cause. So the zero of these shifts is unsure by about that much, and those from the blank were mostly more negative than the measured ones.", "threshold_shift_of_all_cells_V": {"mean": -0.503, "standard_error": 0.077, "cells": 111, "mean_from_the_stack_with_no_layer": -0.244}, "left_out_of_the_mean_because": "the gap was under 0.2 eV", "r2SCAN": {"vacuum_step_hafnia_less_silica_eV": -0.6, "slab_gap_eV": 0.045, "highest_filled_state_shares": {"O": 0.95, "Si": 0.0, "Hf": 0.04, "Sn": 0.0, "Ac": 0.0}, "lowest_empty_state_shares": {"O": 0.54, "Si": 0.02, "Hf": 0.0, "Sn": 0.43, "Ac": 0.01}, "threshold_shift_V": -0.814, "largest_force_left_eV_per_angstrom": 0.772, "dopants": {"Ac": {"effective_coordination_number": 5.43, "oxygen_bond_angstrom": 2.506, "share_of_its_oxygens_on_Si": 0.42, "share_of_its_oxygens_on_Hf": 0.53}, "Sn": {"effective_coordination_number": 4.33, "oxygen_bond_angstrom": 2.005, "share_of_its_oxygens_on_Si": 0.59, "share_of_its_oxygens_on_Hf": 0.35}}, "Si_O_Si_bridges": 40, "oxygens_on_one_Si": 16, "O_O_bonds": 0}, "structure_from_the_learned_potentials": {"cell_angstrom": [10.5, 10.5, 30.0], "elements": "O O O O O Si Si O Si Si Si O Si Si O O O Si O Si Si O O Si Si Si O O O O O Si O O O O O O O O Si O O O Si O O O O O O O O Si O O O Si Si O Si Si Si O Si O Si O O O O O Hf O O O Hf O Hf O O O O O O O Hf O O O Hf Hf O O O O Hf O O O O O O Hf Hf O Hf O Hf O O Hf O O Hf Hf O O Hf O Hf O Hf O Hf O Hf O O Hf O Hf O O Hf O O O O O O O Hf Hf Sn O O O O O Ac Ac O O O Sn O Sn Ac Ac O O Sn O O O", "tags": "1010110000001111001011010011000100110011101000010101110010110100101101102112222212121122122122212121111111122221112221122112111222121212212112111111111111111111111111", "positions_angstrom": [[7.896, 5.853, 12.676], [6.463, 9.793, 5.454], [5.41, 5.368, 12.882], [7.145, 3.904, 5.834], [4.623, 3.051, 18.224], [9.271, 0.863, 9.181], [5.062, 9.721, 6.292], [4.737, 3.018, 6.378], [2.286, 0.317, 6.371], [1.471, 7.931, 7.64], [6.609, 5.971, 8.727], [3.157, 4.156, 8.108], [2.251, 5.632, 12.039], [6.485, 6.192, 11.98], [1.269, 8.232, 9.214], [2.73, 7.076, 12.378], [5.326, 6.929, 8.352], [5.747, 4.28, 6.569], [0.73, 5.171, 12.462], [3.699, 2.698, 7.567], [0.252, 8.824, 10.367], [4.82, 2.204, 11.534], [3.79, 0.089, 5.735], [1.186, 7.514, 17.191], [8.681, 3.822, 6.402], [6.807, 9.943, 8.721], [9.811, 10.045, 9.873], [5.226, 10.134, 12.53], [4.597, 8.189, 6.182], [6.177, 4.528, 8.12], [0.676, 4.201, 8.746], [3.815, 1.92, 10.233], [8.748, 3.639, 8.022], [8.982, 10.395, 5.514], [3.041, 4.549, 13.07], [6.582, 5.912, 10.362], [1.889, 9.407, 7.083], [8.011, 6.479, 8.006], [9.73, 2.22, 9.937], [7.636, 0.813, 9.074], [2.149, 4.201, 9.377], [4.516, 2.015, 8.786], [5.142, 7.851, 18.369], [9.978, 0.842, 7.73], [9.97, 1.032, 6.115], [5.452, 10.163, 7.831], [8.366, 7.775, 5.691], [2.477, 2.836, 10.218], [2.732, 6.909, 7.388], [1.041, 9.346, 11.635], [0.962, 0.732, 5.507], [3.33, 1.124, 13.576], [3.358, 0.473, 10.867], [4.195, 0.847, 12.254], [9.45, 2.54, 5.755], [2.49, 1.681, 7.245], [3.868, 6.528, 14.84], [7.912, 9.303, 6.032], [6.486, 9.274, 11.793], [6.441, 9.298, 10.157], [9.066, 6.73, 6.746], [4.274, 5.17, 14.026], [4.341, 6.862, 7.042], [4.889, 5.607, 6.138], [9.841, 7.574, 14.917], [9.337, 5.275, 6.064], [9.704, 3.739, 9.334], [8.955, 8.82, 15.592], [0.046, 7.358, 7.076], [2.445, 5.371, 10.44], [9.225, 4.739, 10.459], [7.828, 9.237, 7.666], [9.665, 9.31, 23.006], [7.083, 9.146, 20.078], [7.035, 5.597, 20.122], [0.278, 0.561, 22.727], [6.996, 7.56, 24.098], [5.845, 2.31, 24.537], [4.406, 2.309, 23.017], [3.037, 9.302, 24.479], [9.51, 9.244, 20.874], [0.593, 5.811, 24.543], [1.137, 0.031, 15.467], [5.846, 5.814, 24.537], [8.52, 7.398, 18.445], [9.816, 0.488, 18.987], [6.997, 4.061, 24.103], [3.036, 5.805, 24.491], [4.265, 9.132, 20.761], [0.278, 4.059, 22.73], [9.662, 2.311, 23.009], [8.029, 7.289, 20.376], [3.0, 0.559, 22.532], [5.525, 4.059, 22.721], [3.037, 2.301, 24.496], [3.943, 9.432, 15.331], [9.664, 5.811, 23.006], [4.231, 2.384, 20.913], [0.593, 2.308, 24.546], [6.385, 8.923, 16.455], [3.893, 10.433, 18.316], [1.737, 0.587, 19.983], [1.944, 3.584, 19.6], [0.483, 2.281, 19.426], [4.433, 7.831, 16.278], [10.093, 7.539, 13.367], [0.612, 9.43, 19.723], [5.527, 7.557, 22.711], [4.408, 5.807, 23.016], [3.003, 7.547, 22.531], [8.284, 2.314, 24.475], [8.087, 0.51, 20.206], [1.512, 3.269, 15.237], [2.772, 7.736, 17.438], [1.745, 7.556, 24.116], [1.744, 4.056, 24.122], [8.253, 4.06, 22.518], [4.109, 5.843, 20.871], [3.66, 7.386, 19.678], [8.253, 0.565, 22.518], [6.994, 0.561, 24.1], [9.621, 2.252, 20.944], [3.783, 0.519, 20.277], [8.284, 9.311, 24.467], [8.429, 4.178, 20.372], [9.48, 5.906, 20.896], [6.483, 2.137, 18.02], [3.001, 4.048, 22.538], [0.594, 9.308, 24.544], [4.41, 9.307, 23.009], [5.66, 1.251, 16.398], [1.746, 0.557, 24.118], [9.687, 3.76, 18.815], [0.281, 7.561, 22.722], [3.752, 4.074, 19.941], [5.845, 9.31, 24.53], [8.285, 5.814, 24.47], [1.787, 7.902, 19.92], [8.255, 7.558, 22.515], [5.789, 0.782, 19.716], [7.577, 0.358, 18.078], [5.523, 0.561, 22.715], [10.193, 0.301, 16.727], [5.876, 9.702, 18.456], [9.614, 6.15, 11.822], [9.01, 6.307, 15.574], [0.423, 8.898, 17.76], [7.42, 2.502, 19.836], [4.027, 5.503, 18.373], [9.686, 7.615, 10.584], [7.114, 0.157, 14.774], [10.24, 4.201, 16.543], [6.066, 6.372, 16.25], [8.922, 1.365, 15.708], [0.684, 6.069, 17.578], [5.254, 4.686, 17.012], [4.6, 4.062, 15.207], [7.708, 7.395, 16.715], [3.162, 1.272, 16.195], [2.104, 8.952, 13.566], [0.866, 7.646, 15.548], [7.707, 9.884, 12.595], [1.418, 2.796, 13.293], [7.08, 3.88, 17.231], [6.112, 7.756, 12.206], [0.8, 1.866, 17.448]]}, "structure_after_r2SCAN": {"cell_angstrom": [10.5, 10.5, 30.0], "elements": "O O O O O Si Si O Si Si Si O Si Si O O O Si O Si Si O O Si Si Si O O O O O Si O O O O O O O O Si O O O Si O O O O O O O O Si O O O Si Si O Si Si Si O Si O Si O O O O O Hf O O O Hf O Hf O O O O O O O Hf O O O Hf Hf O O O O Hf O O O O O O Hf Hf O Hf O Hf O O Hf O O Hf Hf O O Hf O Hf O Hf O Hf O Hf O O Hf O Hf O O Hf O O O O O O O Hf Hf Sn O O O O O Ac Ac O O O Sn O Sn Ac Ac O O Sn O O O", "tags": "1010110000001111001011010011000100110011101000010101110010110100101101102112222212121122122122212121111111122221112221122112111222121212212112111111111111111111111111", "positions_angstrom": [[8.004, 5.97, 12.65], [6.463, 9.793, 5.454], [5.63, 5.092, 12.822], [7.145, 3.904, 5.834], [4.91, 2.329, 18.203], [9.292, 0.785, 9.187], [5.062, 9.721, 6.292], [4.737, 3.018, 6.378], [2.286, 0.317, 6.371], [1.471, 7.931, 7.64], [6.609, 5.971, 8.727], [3.157, 4.156, 8.108], [2.419, 5.436, 11.948], [6.564, 6.112, 11.947], [1.338, 8.248, 9.218], [2.804, 6.862, 12.351], [5.326, 6.929, 8.352], [5.747, 4.28, 6.569], [0.953, 4.695, 12.284], [3.699, 2.698, 7.567], [0.319, 8.785, 10.388], [4.773, 2.138, 11.509], [3.79, 0.089, 5.735], [1.408, 6.818, 17.099], [8.681, 3.822, 6.402], [6.807, 9.943, 8.721], [9.777, 9.934, 9.868], [5.208, 10.031, 12.503], [4.597, 8.189, 6.182], [6.177, 4.528, 8.12], [0.676, 4.201, 8.746], [3.804, 1.865, 10.19], [8.748, 3.639, 8.022], [8.982, 10.395, 5.514], [3.286, 4.312, 12.937], [6.654, 5.845, 10.342], [1.889, 9.407, 7.083], [8.011, 6.479, 8.006], [9.802, 2.145, 9.924], [7.649, 0.791, 9.12], [2.149, 4.159, 9.351], [4.516, 2.015, 8.786], [5.421, 7.145, 18.257], [9.978, 0.842, 7.73], [9.97, 1.032, 6.115], [5.452, 10.163, 7.831], [8.366, 7.775, 5.691], [2.441, 2.784, 10.276], [2.732, 6.909, 7.388], [1.069, 9.37, 11.662], [0.962, 0.732, 5.507], [3.13, 1.071, 13.294], [3.423, 0.353, 10.684], [4.206, 0.698, 12.096], [9.45, 2.54, 5.755], [2.49, 1.681, 7.245], [4.066, 6.237, 14.714], [7.912, 9.303, 6.032], [6.442, 9.115, 11.733], [6.39, 9.226, 10.108], [9.066, 6.73, 6.746], [4.551, 4.885, 14.01], [4.341, 6.862, 7.042], [4.889, 5.607, 6.138], [10.13, 7.05, 14.865], [9.337, 5.275, 6.064], [9.715, 3.656, 9.316], [9.247, 8.29, 15.521], [0.046, 7.358, 7.076], [2.606, 5.322, 10.35], [9.213, 4.598, 10.491], [7.828, 9.237, 7.666], [10.251, 8.557, 22.909], [7.658, 8.55, 20.328], [7.583, 5.027, 20.036], [0.864, -0.193, 22.63], [7.582, 6.806, 24.0], [6.431, 1.557, 24.439], [4.991, 1.555, 22.92], [3.623, 8.548, 24.382], [10.135, 8.429, 20.793], [1.179, 5.057, 24.445], [1.345, -0.531, 15.544], [6.431, 5.06, 24.439], [8.364, 7.241, 18.311], [10.192, -0.15, 18.937], [7.583, 3.308, 24.005], [3.622, 5.052, 24.393], [4.841, 8.396, 20.611], [0.864, 3.305, 22.633], [10.248, 1.557, 22.912], [8.661, 6.67, 20.322], [3.586, -0.195, 22.434], [6.111, 3.305, 22.624], [3.622, 1.547, 24.398], [4.102, 9.06, 15.305], [10.25, 5.057, 22.908], [4.762, 1.615, 20.823], [1.179, 1.554, 24.449], [6.586, 8.337, 16.306], [4.628, 9.761, 18.157], [2.306, -0.045, 19.665], [2.325, 2.941, 19.714], [0.909, 1.674, 19.33], [4.646, 7.425, 16.241], [10.426, 7.123, 13.304], [1.116, 8.793, 19.584], [6.112, 6.803, 22.614], [4.994, 5.053, 22.919], [3.589, 6.793, 22.434], [8.87, 1.561, 24.377], [8.539, -0.029, 20.239], [1.362, 2.807, 14.873], [3.002, 6.991, 17.338], [2.331, 6.802, 24.019], [2.329, 3.302, 24.025], [8.839, 3.307, 22.42], [4.691, 5.102, 20.819], [4.091, 6.62, 19.658], [8.839, -0.189, 22.42], [7.58, -0.192, 24.003], [10.061, 1.513, 20.865], [4.316, -0.224, 20.14], [8.87, 8.558, 24.37], [8.843, 3.528, 20.32], [10.03, 5.19, 20.775], [6.75, 1.384, 17.934], [3.586, 3.295, 22.441], [1.18, 8.555, 24.446], [4.996, 8.553, 22.911], [5.95, 1.038, 16.07], [2.331, -0.197, 24.021], [10.098, 3.13, 18.8], [0.867, 6.808, 22.625], [4.15, 3.334, 19.992], [6.431, 8.557, 24.433], [8.871, 5.061, 24.372], [2.273, 7.295, 19.887], [8.841, 6.805, 22.418], [6.374, 0.035, 19.678], [7.922, -0.36, 17.801], [6.109, -0.193, 22.618], [10.364, -0.249, 16.766], [6.567, 8.77, 18.609], [9.753, 5.967, 11.783], [9.223, 5.766, 15.375], [0.702, 8.208, 17.718], [7.866, 1.866, 19.663], [4.307, 4.766, 18.384], [9.877, 7.462, 10.59], [7.405, -0.311, 14.788], [10.091, 3.472, 16.482], [6.238, 5.745, 16.115], [9.224, 0.977, 15.752], [0.707, 5.446, 17.448], [5.521, 4.042, 16.97], [4.726, 3.688, 15.103], [7.877, 6.807, 16.467], [3.478, 0.623, 16.36], [2.2, 8.714, 13.603], [1.143, 7.058, 15.463], [7.73, 9.623, 12.467], [1.934, 2.797, 13.121], [7.348, 3.264, 17.25], [5.966, 7.615, 12.141], [1.065, 1.368, 17.336]]}, "run_times": ["melt and quench of 2 cells with the learned potential PET-MAD, 64 runs (166 atoms): 2,729 to 7,114 s each on 4 vCPUs (AMD EPYC, Intel Xeon).", "r²SCAN relaxation, 127 runs (166 atoms): 375 to 3,554 s each on 16 vCPUs (AMD EPYC, Intel Xeon).", "HSE06 single point, 3 runs (166 atoms): 745 to 1,917 s each on 16 vCPUs (AMD EPYC, Intel Xeon)."]}